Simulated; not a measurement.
{"compound": "Ti(C5Me5)(C5H12NO)(Me)2", "formula": "C17H33NOTi", "g_per_mol": 315.3, "ligands_with_charges_guessed_from_their_bond_lengths": {"C5Me5": "Cc1c(C)c(C)[c-](C)c1C, bound by 5 C", "C5H12NO": "CN([O-])C(C)(C)C, bound by 1 N and 1 O", "Me": "[CH3-], bound by 1 C"}, "crystal": "The start is a measured structure (at 143 K, Robert Waymouth et al., 2005, doi:10.1039/b418778d; COD 7100386). As it's used here, it's in P2_1/c and is made of molecules, with 4 C17H33NOTi in a primitive cell.", "method": "Plane-wave PAW DFT in VASP 6.6.1, at 520 eV, without spin–orbit coupling. rev-vdW-DF2 relaxed the crystal, with its cell and in its starting symmetry unless a mode at Γ proved clearly unstable, and the free molecule. r²SCAN-D4, r²SCAN+rVV10 and, in all but the dearest crystals, PBE0-D4 are single points on those structures. The compound is taken to stay this crystal and to evaporate whole: melting, other crystal forms, the loss of a ligand and decomposition weren't calculated, so a value doesn't show that it can be sublimed. Each molecule is in a cube that keeps it over 9 Å from its images, with a dipole correction. The crystal's k-mesh is 2×2×1 for its energies, in a primitive cell of 9.1×12.0×16.3 Å, and repeats over at least 10.5 Å for its relaxation. PBE0's exact exchange is cut off at 7 Å in both phases. No larger or smaller molecule was tried in the vapour. Its vibrations weren't calculated, so it has no vapour pressure, and the crystal's stability is untested.", "known_errors": ["In a check against measurements, rev-vdW-DF2 met our marks for enthalpies and temperatures, but missed our mark for changes between like compounds. They're mostly halides, carbonyls, cyclopentadienyls and β-diketonates, with no amide or alkoxide. Some vibrations, single points and gases' shapes were redone after its first scores.", "On 69 measured crystals the enthalpy's mean error was 13% in rev-vdW-DF2, 13% in r²SCAN-D4, 19% in r²SCAN+rVV10 and 11% in PBE0-D4, with biases of +8%, +3%, +17% and +3%. Part of that is the measurements', as two of one compound differ by 13% on average, in the 39 that have several. In rev-vdW-DF2 the change between 92 like pairs was off by 14 kJ/mol (81% of its mean size), with the right sign in 40 of the 53 changes of 10 kJ/mol or more.", "On 29, the kelvins at which a measured pressure is reached were off by 8%, 12%, 8% and 12%, in that order of methods, and the pressures by a mean 1.0, 1.6, 1.0 and 1.7 powers of ten. For the 16 metal-organics, hypothetical packings included, log10 of the calculated pressure over the measured one averaged +1.2, +1.9, +0.1 and +2.4, and 9 M(acac)3's entropies of sublimation were 12 to 20% too high, which r²SCAN+rVV10's high enthalpies offset.", "Hypothetical packings were off by 24% in 25 enthalpies and 15% in 6 temperatures, in rev-vdW-DF2. The worst temperature, ZrBr4's, was off by -44%.", "A second DFT program, our DFT code, repeated 44 early crystals' static energies on the same structures. It differed by a mean 1.5% in r²SCAN+rVV10, but was always lower in rev-vdW-DF2: by 4 to 7% for compounds with carbon, and by up to 18% for halides.", "In small crystals, 680 eV (six tested) or finer grids (five) moved the static energies by 0.6% at most. Another 3 Å on the least vacuum and the mesh's least repeat (eleven) moved them by up to 0.3%, or 2% in SbI3. A larger cell for the vibrations moved six crystals' entropies by up to 1.6%, and their lowest optical modes by up to 7%, but in 39 whose first cell had forces of over 0.04 eV/Å it moved the entropy by up to 6%, and in 17 of those a low mode by 10 to 58%. ", "For a random 30 early molecules of over 35 atoms, a longer search of the gas's shapes, from another seed, gained at most 0.6 kJ/mol (0.3% of the static energy). "], "spin": {"net_unpaired_electrons": "0", "about": "No other spin of the crystal's own molecule was calculated."}, "sublimation": [{"change": "Ti(C5Me5)(C5H12NO)(Me)2, crystal → Ti(C5Me5)(C5H12NO)(Me)2, gas", "static_energy_kJ_per_mol": {"rev-vdW-DF2": 119.4, "r²SCAN-D4": 104.3, "r²SCAN+rVV10": 123.7, "PBE0-D4": 97.1, "range": "26.6 kJ/mol, 24% of their mean size"}, "enthalpy_at_298_K_kJ_per_mol_guessed_as_2RT_less": {"rev-vdW-DF2": 114.5, "r²SCAN-D4": 99.3, "r²SCAN+rVV10": 118.8, "PBE0-D4": 92.1, "range": "26.7 kJ/mol, 25% of their mean size"}}], "parts_of_the_first_static_energy_kJ_per_mol": {"parting_the_rigid_molecules_in_rev-vdW-DF2": 124.5, "their_relaxing_in_the_gas_in_rev-vdW-DF2": -5.0, "the_D4_term_of_r²SCAN-D4": 69.9, "the_D4_term_of_PBE0-D4": 109.3}, "in_rev-vdW-DF2": {"mean_bonds_Å": {"measured": {"Ti–O": 1.895, "Ti–C": 2.322, "Ti–N": 2.178}, "relaxed_crystal": {"Ti–O": 1.912, "Ti–C": 2.339, "Ti–N": 2.207}, "gas": {"Ti–O": 1.908, "Ti–C": 2.33, "Ti–N": 2.23}}, "crystal": {"density_g_per_cm3": 1.192, "short_contacts_between_molecules_Å": {"C···H": 2.64, "H···H": 2.25, "O···H": 2.58}, "space_group": "P2_1/c", "hall_symbol": "-P 2ybc", "cell_Å_and_degrees": [9.071, 16.322, 13.781, 90.0, 120.586, 90.0], "fractional_sites": "Ti 0.2788 0.8273 0.8003; O 0.2669 0.8438 0.6591; N 0.4484 0.8506 0.7320; C 0.4038 0.9993 0.7415; C 0.4907 0.9485 0.6070; C 0.6986 0.9428 0.8153; C 0.0186 0.6958 0.8550; C 0.8914 0.7460 0.5998; C 0.1579 0.8589 0.0045; C 0.9368 0.9353 0.5900; C 0.1141 0.0055 0.8443; C 0.5325 0.7838 0.7069; C 0.5100 0.9351 0.7230; C 0.3481 0.7014 0.8390; C 0.4720 0.8723 0.9632; C 0.0370 0.7785 0.8153; C 0.9763 0.8010 0.7006; C 0.0997 0.8508 0.8820; C 0.9975 0.8871 0.6962; C 0.0773 0.9178 0.8087; H 0.2692 0.9981 0.6729; H 0.4101 0.9899 0.8226; H 0.4559 0.0607 0.7432; H 0.5801 0.9105 0.5946; H 0.3589 0.9354 0.5391; H 0.5196 0.0130 0.6001; H 0.7170 0.9302 0.8992; H 0.7403 0.0062 0.8150; H 0.7819 0.9020 0.8008; H 0.1063 0.6878 0.9463; H 0.0441 0.6463 0.8114; H 0.8866 0.6866 0.8382; H 0.7505 0.7492 0.5597; H 0.9280 0.6815 0.6224; H 0.9235 0.7635 0.5355; H 0.2685 0.9004 0.0484; H 0.1933 0.7994 0.0481; H 0.0539 0.8848 0.0148; H 0.9615 0.0012 0.6071; H 0.7972 0.9276 0.5337; H 0.9988 0.9151 0.5429; H 0.0036 0.0338 0.8447; H 0.1402 0.0423 0.7879; H 0.2254 0.0118 0.9299; H 0.4778 0.7253 0.7123; H 0.6703 0.7842 0.7692; H 0.5133 0.7900 0.6215; H 0.2761 0.6602 0.7659; H 0.3361 0.6780 0.9096; H 0.4853 0.6996 0.8647; H 0.5998 0.8686 0.9727; H 0.4692 0.8298 0.0247; H 0.4553 0.9346 0.9871"}, "gas": {"Ti(C5Me5)(C5H12NO)(Me)2": {"search": "The learned potential OrbMol-v2 relaxed 32 shaken starts, with any groups turned, and no other isomer tried. DFT relaxed the shape that it has in the crystal's start, and the potential's lowest. They ended within 0.3 kJ/mol. One ring was then turned halfway to its next atom and it was relaxed again, which gained under 0.3 kJ/mol, if anything.", "ligand_atoms_at_bonding_distance": "Ti has 7 C and 1 N and 1 O", "dipole_D": 1.79, "structure_Å": "Ti 0.130 -0.257 0.438; O -1.424 -0.264 -0.669; N -1.110 -1.656 -0.777; C 0.095 -1.029 -2.849; C -2.174 -2.039 -3.027; C -0.221 -3.435 -2.233; C 2.602 1.023 2.566; C -0.388 1.685 3.350; C 2.938 1.567 -0.571; C -1.990 2.386 0.678; C 0.077 2.406 -1.715; C -2.198 -2.414 -0.140; C -0.865 -2.043 -2.223; C -0.379 -1.214 2.272; C 1.925 -1.403 0.089; C 1.513 1.380 1.605; C 0.155 1.633 1.958; C 1.656 1.595 0.202; C -0.548 1.995 0.771; C 0.380 1.979 -0.312; H -0.392 -0.056 -2.982; H 0.994 -0.897 -2.229; H 0.412 -1.399 -3.836; H -2.840 -2.870 -2.753; H -2.709 -1.088 -2.883; H -1.941 -2.142 -4.098; H 0.716 -3.438 -1.659; H 0.008 -3.717 -3.272; H -0.888 -4.207 -1.824; H 3.490 0.631 2.050; H 2.276 0.262 3.294; H 2.921 1.908 3.145; H -0.269 2.701 3.767; H 0.135 0.992 4.024; H -1.460 1.441 3.385; H 2.777 1.280 -1.621; H 3.661 0.860 -0.142; H 3.410 2.566 -0.573; H -2.435 2.061 -0.273; H -2.108 3.482 0.748; H -2.584 1.939 1.490; H 0.115 3.507 -1.800; H -0.928 2.086 -2.027; H 0.802 2.000 -2.435; H -2.288 -2.088 0.900; H -1.958 -3.485 -0.154; H -3.157 -2.238 -0.652; H -1.370 -0.951 2.678; H 0.368 -1.053 3.065; H -0.374 -2.290 2.015; H 1.628 -2.466 0.080; H 2.586 -1.247 0.961; H 2.531 -1.216 -0.813"}}}, "run_times": ["r²SCAN single point on a molecule, to choose its spin, in VASP (53 atoms): 86 s on 16 vCPUs (AMD EPYC).", "rev-vdW-DF2 relaxation of a crystal and its cell in VASP (212 atoms): 1,422 s on 32 vCPUs (AMD EPYC).", "single points on a crystal, up to r²SCAN+rVV10, in VASP (212 atoms): 760 s on 32 vCPUs (AMD EPYC).", "single points on a crystal, up to PBE0, in VASP (212 atoms): 4,547 s on 32 vCPUs (Intel Xeon).", "rev-vdW-DF2 single point on a molecule in its crystal's shape, in VASP (53 atoms): 147 s on 16 vCPUs (AMD EPYC).", "a search of a molecule's shapes, with the learned potential OrbMol-v2 (53 atoms): 243 s on 8 vCPUs (Intel Xeon).", "rev-vdW-DF2 relaxation of a molecule in VASP, 3 runs (53 atoms): 866 to 1,647 s each on 16 vCPUs (AMD EPYC).", "single points on a molecule, up to r²SCAN+rVV10, in VASP (53 atoms): 350 s on 16 vCPUs (AMD EPYC).", "single points on a molecule, up to PBE0, in VASP (53 atoms): 256 s on 16 vCPUs (AMD EPYC)."]}